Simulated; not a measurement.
{"formula": "BiCu3Cr4O12", "space_group": "Im-3", "property": "band gap and magnetic moments under pressure", "method": {"name": "r²SCAN+U (U = 1 eV on Cr), from cells of slightly less and more volume with the shape and atoms relaxed, at 0 K", "program": "dft", "known_error": "In our tests of r²SCAN on nine mostly stiff crystals without moments, the gap's dE/d ln V was on average 1.0 eV from the measured one and its dE/dP 7 meV per GPa, though a soft crystal's error per GPa can be many times that, and those tests say nothing of a magnet's slopes."}, "notes": ["The slopes leave out spin–orbit coupling, which can change them.", "The remaining notes are on the crystal's structure and ground state.", "r²SCAN binds monovalent Cu in oxides too weakly against divalent Cu and the metal, by about 0.1 eV for each Cu atom in our test against measurement. So it makes Cu₂O unstable against CuO and Cu, though the real one is stable.", "In our tests on oxides, the gap in r²SCAN with a U missed measured ones by 0.5 eV on average, and was about as often too wide as too narrow.", "r²SCAN+U can choose the wrong magnetic order, or give one to a crystal that really has none."], "caution": "The crystal's structure or ground state is in some doubt; see the notes after the results.", "structure": {"cell": {"a": 7.304}, "sites": [["Bi", "2a", 0, 0, 0], ["Cu", "6b", 0, 0.5, 0.5], ["Cr", "8c", 0.25, 0.25, 0.25], ["O", "24g", 0, 0.1725, 0.3105]], "relaxed_in": "r²SCAN+U (U = 1 eV on Cr)", "starting_structure": "a calculated one from the Alexandria database"}, "values": {"gap_slope_with_pressure_meV_per_GPa": -5.0, "gap_slope_with_log_volume_eV": 1.13, "least_direct_gap_slope_with_log_volume_eV": 1.13, "log_moment_slope_with_log_volume": 0.44, "hydrostatic_bulk_modulus_GPa": 225}, "ground_state": {"method": "r²SCAN+U", "program": "dft", "energy_above_hull_meV_per_atom": 1, "band_gap_eV": 0.62, "band_gap_with_spin_orbit_eV": 0.6, "magnetic_order": "antiferromagnetic"}, "notes_on_the_results": {"notes": ["With 2% less and more volume (steps of 0.02 in ln V), and the shape and atoms relaxed, in the same magnetic order, the pressure changes by +4.70 and −4.29 GPa, which is a bulk modulus of 225 GPa.", "The r²SCAN+U gap changes by −22 meV when squeezed and by +23 meV when stretched, so dE/d ln V is 1.13 eV and dE/dP is −5.0 meV per GPa.", "The gap stays direct, so the least direct gap has nearly the same slope.", "The integral of the spin density's size, which is 0.57 μB per atom, changes by −0.88% when squeezed and by +0.89% when stretched, so d ln m/d ln V is 0.44.", "The remaining notes are on the crystal's structure and ground state.", "The ground state's band edges weren't searched for again with spin–orbit coupling, so its gap with that may be too wide."]}, "run_times": {"this_property": ["r²SCAN+U relaxation in a fixed cell, 3 runs (40 atoms, 5×5×5 k-mesh, spin-polarised): from 23 s (1 step) to 31 s (3 steps) on 16 vCPUs (AMD EPYC), summing to 82 s.", "r²SCAN+U single point with band energies, 3 runs (40 atoms, 5×5×5 k-mesh, bands at 19 k-points, spin-polarised): 23 to 38 s each on 16 vCPUs, summing to 85 s.", "Together these used 45 vCPU-minutes."]}}